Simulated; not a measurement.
{"formula": "Ba3SrBiO6", "space_group": "R-3", "property": "vacancy", "of": {"defect": "Sr vacancy", "charge": 0}, "method": {"name": "r²SCAN supercell, relaxed in a fixed cell", "program": "dft", "known_error": "In 25 pure metals the vacancy's energy was 0.3 eV from the measured one on average and up to 1.1 eV off, and five vacancies other than O's in compounds with a gap were 0.2 to 1.1 eV too low; no alloy or metallic compound was checked, and of magnetic compounds only two oxides, whose O vacancies were 0.3 and 0.9 eV too high."}, "notes": ["It is in a supercell of 66 atoms that repeats every 10.6 Å.", "In the compound the chemical potential of Sr is at most its element's, and wherever it is lower, the vacancy costs less by as much.", "Only the neutral defect was calculated, though in a crystal with a gap a charged one may cost less.", "The values leave out spin–orbit coupling."], "caution": "Some of these results are doubtful; see the notes after them.", "structure": {"cell": {"a": 10.605, "c": 12.554}, "sites": [["Ba", "18f", 0.0043, 0.3608, 0.2489], ["Sr", "6c", 0, 0, 0.2524], ["Bi", "3a", 0, 0, 0], ["Bi", "3b", 0, 0, 0.5], ["O", "18f", 0.0183, 0.1858, 0.3837], ["O", "18f", 0.0273, 0.8525, 0.899]], "relaxed_in": "r²SCAN", "starting_structure": "a guess, made by putting other elements into another crystal's structure, and relaxing or resizing it with learned potentials"}, "values": {"formation_energy_with_its_atom_put_in_its_element_eV": 3.9, "element_as": "fcc Sr (space group Fm-3m, ferromagnetic in r²SCAN, unlike the real metal; the moments lower that metal by about 8 meV per Sr atom)", "change_of_net_moment_muB": 0.0}, "ground_state": {"method": "r²SCAN", "program": "dft", "energy_above_hull_meV_per_atom": 7, "magnetic_order": "none"}, "notes_on_the_results": {"notes": ["With no atom moved, it would take 6.51 eV in a run without spin, and perhaps far less with spin. In the unrelaxed cell, electrons or holes crowd the bands, for which our own rough estimate has taken 0.49 eV off. Without such corrections, relaxing gains 3.10 eV.", "Relaxing moves the nearest atoms: 6 O by 0.16 Å outwards. The distances that shorten by 0.4 Å or more, to under 3.6 Å, are 6 O–O from 3.47 to 3.02 Å.", "The crystal's gap in r²SCAN is 0.77 eV, and the vacancy leaves no level deep in it, and no free electrons or holes.", "A learned potential (PET-OMat) gave DFT its first guess, and found no other low minimum by pushing the atoms around this vacancy. From the undistorted crystal, DFT reached the same energy. Three further starting structures for DFT had a new bond between two of the vacancy's anions. Those gave no clearly lower form. Also relaxed: the same site from a starting structure with bonded anions, 2.48 eV higher (its largest move is O's 2.58 Å and its shortest new contact is O–O at 1.49 Å); the same site from a starting structure with bonded anions, 4.34 eV higher (its largest move is O's 1.64 Å and its shortest new contact is O–O at 1.53 Å).", "The remaining notes are on the crystal's structure and ground state.", "At its size, the gap in r²SCAN is typically 20 to 40% too narrow, by our tests, and can be under half the real one."]}, "run_times": {"this_property": ["The learned potential PET-OMat, relaxations of a supercell with a vacancy (65 atoms, 1 defect position): 37 s on 16 vCPUs (Intel Xeon).", "r²SCAN relaxation in a fixed cell, 6 runs (9 k-points): from 42 s (66 atoms, 9 steps) to 3.1 min (65 atoms, 13 steps) on 16 vCPUs (Intel Xeon), summing to 11 min.", "r²SCAN single point, 12 runs (65 atoms): from 14 s (9 k-points) to 84 s (9 k-points, spin-polarised) on 16 vCPUs, summing to 10 min.", "r²SCAN single point (22 atoms, 27 k-points): 15 s on 4 vCPUs (Intel Xeon).", "Together these used 5.9 vCPU-hours.", "Its runs, timed or not, include those on the perfect crystal, but not any shared ones behind its element's energy."]}}